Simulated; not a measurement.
{"formula": "Dy2O2Te", "space_group": "I4/mmm", "property": "shifts of the vibrations at Γ with pressure", "method": {"name": "harmonic modes at Γ, from force constants by perturbation theory in r²SCAN, in cells with 2% less and more volume, with the shape and atoms relaxed", "program": "Our DFT code, with our own scripts for the modes and their slopes", "known_error": "In our tests on 14 insulators without moments, half of 62 measured slopes, all under 10 cm⁻¹ per GPa, were met within 0.4, and nine in ten within 1.1."}, "notes": ["A Grüneisen parameter is −d ln ν/d ln V, and a slope is that times the frequency over the bulk modulus, both at zero pressure and 0 K.", "In our tests, two codes' Grüneisen parameters differed by up to 0.15 for lines above 170 cm⁻¹, and mostly by up to 0.4 for those from 90 to 150, and none under 90 was compared. For a line near 90 cm⁻¹ that pressure softens fast, they were −5.9 and −4.4.", "Polar modes are taken at their transverse frequencies.", "Wavevectors q are in the reciprocal axes of the conventional cell.", "Our tests of these vibrations against measurement had no crystal with a partly filled 4f shell in the core.", "The values leave out spin–orbit coupling.", "The remaining notes are on the crystal's structure and ground state.", "A real form can lie above another if it is made at high pressure or temperature. DFT can also misrank two forms, as r²SCAN puts rutile above anatase, and hcp Co above bcc.", "Dy is calculated as trivalent, with its 4f electrons held in the core, so their moment and levels are left out. Its PAW file is pslibrary's, regenerated with an added f projector that was set by agreement with VASP.", "The gap in r²SCAN is typically 20 to 30% too narrow, by our tests.", "The ground state's values with spin–orbit coupling are our DFT code's without it, plus the changes that VASP finds in r²SCAN, since our DFT code can't add it with our PAW files that hold 4f electrons in the core."], "caution": "Some of these results are doubtful; see the notes after them.", "values": {"highest_mode_slope_cm-1_per_GPa": 5.7, "highest_mode_gruneisen_parameter": 0.95, "least_gruneisen_parameter_of_modes_from_50_cm-1": 0.75, "modes": [{"frequency_cm-1": 63, "symmetry": "Eu", "allowed_in": "infrared", "gruneisen_parameter": 5.7, "slope_cm-1_per_GPa": 4.1, "kinetic_energy_and_motion": "Te 74%, Dy 25%"}, {"frequency_cm-1": 106, "symmetry": "A2u", "allowed_in": "infrared", "gruneisen_parameter": 2.8, "slope_cm-1_per_GPa": 3.4, "kinetic_energy_and_motion": "Te 72%, Dy 28%"}, {"frequency_cm-1": 122, "symmetry": "Eg", "allowed_in": "Raman", "gruneisen_parameter": 0.8, "slope_cm-1_per_GPa": 1.2, "kinetic_energy_and_motion": "Dy 100%"}, {"frequency_cm-1": 188, "symmetry": "A1g", "allowed_in": "Raman", "gruneisen_parameter": 0.93, "slope_cm-1_per_GPa": 2.0, "kinetic_energy_and_motion": "Dy 100%"}, {"frequency_cm-1": 371, "symmetry": "Eu", "allowed_in": "infrared", "gruneisen_parameter": 1.3, "slope_cm-1_per_GPa": 5.5, "kinetic_energy_and_motion": "O 92%; stretches Dy–O"}, {"frequency_cm-1": 373, "symmetry": "B1g", "allowed_in": "Raman", "gruneisen_parameter": 0.87, "slope_cm-1_per_GPa": 3.7, "kinetic_energy_and_motion": "O 100%; stretches Dy–O"}, {"frequency_cm-1": 448, "symmetry": "A2u", "allowed_in": "infrared", "gruneisen_parameter": 0.75, "slope_cm-1_per_GPa": 3.9, "kinetic_energy_and_motion": "O 93%; stretches Dy–O"}, {"frequency_cm-1": 527, "symmetry": "Eg", "allowed_in": "Raman", "gruneisen_parameter": 0.95, "slope_cm-1_per_GPa": 5.7, "kinetic_energy_and_motion": "O 100%; stretches Dy–O"}], "bulk_modulus_GPa": 87, "percent_change_of_axes_for_1_percent_of_volume": {"a": 0.27, "c": 0.46}}, "structure": {"cell": {"a": 3.911, "c": 12.439}, "sites": [["Dy", "4e", 0, 0, 0.3372], ["O", "4d", 0, 0.5, 0.25], ["Te", "2a", 0, 0, 0]], "relaxed_in": "r²SCAN", "starting_structure": "a measured one from the Crystallography Open Database"}, "ground_state": {"method": "r²SCAN", "program": "our DFT code", "energy_above_hull_meV_per_atom": 8, "magnetic_order_without_4f_moments": "none"}, "notes_on_the_results": {"notes": ["Its harmonic spectrum, by frozen waves, has a mode of 33i cm⁻¹ at q = (1/2, 0, 1/2), so the crystal may distort at 0 K, and all of this is for the undistorted structure.", "The remaining notes are on the crystal's structure and ground state.", "The crystal lies 8 meV per atom above another structure of this formula, one from our own calculations in space group Pnma."]}, "run_times": {"this_property": ["Our DFT code, r²SCAN relaxation in a fixed cell, 5 runs (5 atoms, 400 k-points): from 11 s (2 steps) to 13 s (3 steps) on 4 vCPUs (AMD EPYC), summing to 58 s.", "Our DFT code, r²SCAN DFPT Γ-point phonons with their ground state, 3 runs (5 atoms, 147 k-points): 65 to 70 s each on 4 vCPUs (Intel Xeon), summing to 3.4 min.", "Together these used 17 vCPU-minutes."]}}